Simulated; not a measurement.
{"formula": "Mg2ZrRh3", "space_group": "P4/mmm", "property": "orbital make-up of the electronic states", "method": {"name": "r²SCAN, with Löwdin's projections of the states", "program": "our DFT code", "known_error": "In our tests on 61 crystals, our DFT code and VASP agreed within 0.05 eV on a centre and 1 point on a share nine times in ten, but another choice of orbitals often changes a share by 10 to 60% of itself, and typically moves a centre by 0.1 eV, or by 0.3 for an early metal's d and 0.7 for a metal's p."}, "notes": ["Our DFT code projects the states on free atoms' orbitals, made orthogonal by Löwdin's method, and our own script averages over energy, so counts and shares are approximate.", "A shell's centre is the mean energy of the middle 80% of its filled states, over all its element's atoms, and its marks are the means around their 10% and 90% points. Its count includes its share of the bonds, so a formally empty shell has one too.", "Energies are from the Fermi level, and states are counted down to −12 eV, or −17 for Zr 4d. A shell may have gaps between its marks, so its centre is a mean and needn't be a level. Weight in a distant band can pull a mark far out, and the centre too.", "Densities of states are of both spins, and are converged to about 5%, except beside narrow peaks and in dips. Those at the Fermi level are averaged over about 0.1 eV, so beside a steep edge they take in its tail.", "The rest of the states lies in shells that aren't named, such as most elements' outer s, or in no orbital, as between the atoms. Most metals' empty p shells aren't projected on, so their neighbours' counts and shares take in part of that weight."], "structure": {"cell": {"a": 3.201, "c": 9.27}, "sites": [["Mg", "2g", 0, 0, 0.3438], ["Zr", "1a", 0, 0, 0], ["Rh", "1d", 0.5, 0.5, 0.5], ["Rh", "2h", 0.5, 0.5, 0.1679]], "relaxed_in": "r²SCAN", "starting_structure": "a calculated one from the Alexandria database"}, "values": {"filled_shells": {"Zr 4d": {"electrons_per_atom": 2.9, "centre_eV": -3.06, "lower_mark_eV": -4.5, "upper_mark_eV": -0.9}, "Rh 4d": {"electrons_per_atom": 8.6, "centre_eV": -2.38, "lower_mark_eV": -4.0, "upper_mark_eV": -1.0}}, "states_at_the_fermi_level_per_eV_per_atom": 0.3, "mean_states_per_eV_per_atom_in_ranges_from_the_fermi_level": {"−1.5 to 0 eV": 0.88, "−0.3 to 0 eV": 0.37, "0 to 0.3 eV": 0.29, "0 to 1.5 eV": 0.44}, "shares_at_the_fermi_level_percent": {"Rh 4d": 51, "Zr 4d": 17, "the rest": 32}, "states_at_the_fermi_level_per_eV_per_atom_of_its_element": {"Zr 4d": 0.3, "Rh 4d": 0.31}}, "ground_state": {"method": "r²SCAN", "program": "our DFT code", "energy_above_hull_meV_per_atom": 43, "magnetic_order": "none"}, "notes_on_the_results": {"notes": ["Within 1.5 eV of the Fermi level the density of states, per eV and atom and averaged over about 0.1 eV, is highest (1.57) at −1.40 eV. Within 1.5 eV of the Fermi level it is lowest (0.19) at +0.65 eV.", "The remaining notes are on the crystal's structure and ground state.", "The crystal lies 43 meV per atom above another structure of this formula, one built by analogy with a form of ScMg₂Rh₃, in space group P-3m1."]}, "run_times": {"this_property": ["Our DFT code, r²SCAN single point with density of states (6 atoms, 484 k-points, 2,800-point k-mesh for the density of states): 50 s on 4 vCPUs (Intel Xeon)."]}}